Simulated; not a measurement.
{"formula": "CaZn2Sn2", "space_group": "P2_1/m", "property": "plasma frequency and Fermi velocity", "method": {"name": "r²SCAN", "program": "The DFT code and BoltzTraP2 26.3.1", "known_error": "In our tests on 28 metals, its plasma frequencies missed the measured ones by 13% in the median and were mostly too high, most of all in the magnets Fe and FeSn, at 1.7 and 2.6 times the measured."}, "notes": ["The sums over the Fermi surface are at 300 K, without spin–orbit coupling. The plasma frequency is Drude's, unscreened. All electrons are taken to have one mean free path λ, which isn't calculated. Correlations that make electrons heavier are left out.", "The remaining notes are on the crystal's structure and ground state.", "r²SCAN puts grey tin, the reference for Sn, about 0.1 eV per atom too far below white tin, the metal (against the real difference in Mehl et al., arXiv:2010.07168). So a metal's formation energy can be about 0.1 eV too high for each Sn atom, as our fit to measured intermetallics also finds, with a wide scatter. That changes its energy above the hull only where elemental Sn is a competing phase."], "caution": "Some of these results are doubtful; see the notes after them.", "values": {"plasma_frequency_eV": 3.93, "rms_fermi_velocity_1e5_m_per_s": 9.69, "resistivity_times_mean_free_path_1e-16_ohm_m2": 34.2, "lowest_plasma_frequency_eV": 1.5, "highest_plasma_frequency_eV": 5.16, "resistivity_times_mean_free_path_along_best_axis_1e-16_ohm_m2": 22.5, "resistivity_times_mean_free_path_along_worst_axis_1e-16_ohm_m2": 151}, "structure": {"cell": {"a": 4.643, "b": 4.444, "c": 11.259, "beta": 90.96}, "sites": [["Ca", "2e", 0.2125, 0.25, 0.2478], ["Zn", "2e", 0.2495, 0.25, 0.64], ["Zn", "2e", 0.8099, 0.25, 0.9973], ["Sn", "2e", 0.3099, 0.25, 0.8683], ["Sn", "2e", 0.7462, 0.25, 0.5043]], "relaxed_in": "r²SCAN", "starting_structure": "a guess, made by putting other elements into another crystal's structure, and relaxing or resizing it with learned potentials"}, "ground_state": {"method": "r²SCAN", "program": "dft", "energy_above_hull_meV_per_atom": 54, "magnetic_order": "none"}, "notes_on_the_results": {"notes": ["The plasma frequency is 5.16 eV along a, 4.19 along b and 1.50 along c, with a root mean square of 3.93. On their own k-mesh, these sums have 0.15 states per eV and atom at the Fermi level.", "The resistivity times λ is 22.5 × 10⁻¹⁶ Ω m² along a, 27.3 along b and 151 along c, with a harmonic mean of 34.2.", "These figures aren't quite converged: between the two densest k-meshes that were used, the lowest, the middle and the highest plasma frequency differ by 0.10, 0.12 and 0.01 eV, and their root mean square by 1%.", "A check of the slopes at some points suggests that the interpolation makes the plasma frequency about 5% too low."]}, "run_times": {"this_property": ["r²SCAN single point with band energies, 17 runs (10 atoms, 196 k-points): from 11 s (bands at 95 k-points) to 62 s (bands at 2,303 k-points) on 16 vCPUs (AMD EPYC), summing to 10 min.", "BoltzTraP2, band interpolation and Boltzmann transport, 4 runs (10 atoms, 5 bands): from 5 s (95 irreducible k-points) to 20 s (1,782 irreducible k-points) on 4 vCPUs (AMD EPYC), summing to 41 s.", "BoltzTraP2, band interpolation and Boltzmann transport, 2 runs (10 atoms, 5 bands): 85 s (4,960 irreducible k-points) and 6.1 min (13,818 irreducible k-points) on 32 vCPUs (AMD EPYC).", "Together these used 6.8 vCPU-hours."]}}